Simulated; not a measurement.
{"formula": "BaTaF7", "space_group": "Pa-3", "property": "point defect", "of": {"defect": "F vacancy", "site": ["F", "24d", 0.1008, 0.1348, 0.7747]}, "method": {"name": "r²SCAN supercell at one k-point, searched from several starting structures in PBEsol, corrected for its size, and set against HSE06's band edges", "program": "VASP 6.6.1, with our DFT code for the band edges and the permittivity, our DFT code for the search for higher spins, and pydefect 0.10.1 for the correction", "known_error": "Seven anion vacancies' levels were 0.6 eV from measured ones on average; formation energies were 0.5 eV off for Schottky and Frenkel pairs, nearly all in halides, and a like calculation of neutral oxygen vacancies was 0.8 eV off."}, "notes": ["The remaining notes are on the crystal's structure and ground state.", "The gap of a halide in r²SCAN is typically 25 to 35% too narrow, by our tests."], "caution": "Some of these results are doubtful; see the notes after them.", "structure": {"cell": {"a": 9.908}, "sites": [["Ba", "4a", 0, 0, 0], ["Ba", "4b", 0.5, 0.5, 0.5], ["Ta", "8c", 0.2234, 0.2234, 0.2234], ["F", "8c", 0.3358, 0.3358, 0.3358], ["F", "24d", 0.0529, 0.1178, 0.2561], ["F", "24d", 0.1008, 0.1348, 0.7747]], "relaxed_in": "r²SCAN", "starting_structure": "a calculated one from the Materials Project"}, "values": {"host_band_gap_eV": 8.06, "stable_charges": null, "transition_levels": [{"charges": "+1/0", "above_valence_band_eV": 6.63, "below_conduction_band_eV": 1.43}, {"charges": "0/-1", "above_valence_band_eV": null, "below_conduction_band_eV": null}], "formation_energy_with_fermi_level_at_valence_band_top_eV": {"+1": -5.6, "0": 1.04, "-1": null}, "formation_energy_with_fermi_level_in_mid_gap_eV": -1.57, "growth_for_these_energies": {"favours_the_defect": "most", "chemical_potentials_from_elements_at_0_K_eV": {"F": -4.42}, "in_equilibrium_with": ["elemental Ta", "solid BaF₂ from the Materials Project"]}, "opposite_growth": {"chemical_potentials_from_elements_at_0_K_eV": {"F": -1.09}, "in_equilibrium_with": ["F₂ gas at 1000 K and 1 bar"], "adds_to_formation_energy_eV": 3.33}, "unpaired_electrons": {"+1": 0, "0": 1, "-1": null}, "capture_of_a_carrier": {"charge_before": 0, "captures": "hole", "zero_phonon_line_eV": 6.63, "relaxation_energy_eV": 1.96, "mean_phonon_energy_meV": null, "huang_rhys_factor": null, "classical_barrier_to_nonradiative_capture_eV": null, "emission_peak_if_radiative_eV": 4.67, "emission_width_at_300_K_eV": 0.83}}, "ground_state": {"method": "r²SCAN", "program": "our DFT code", "energy_above_hull_meV_per_atom": 0, "magnetic_order": "none"}, "notes_on_the_results": {"notes": ["Charges from +1 to −1 were calculated, in a supercell of 72 atoms whose images lie 9.9 Å apart. There, at one mean-value k-point, away from Γ, VASP relaxed eight defect structures with PBEsol, and then, with r²SCAN, the best at each charge that the defect held. A relaxation stops, often at its first step in the second functional, once it is predicted to gain under 4 meV more in the first or 8 meV in the second, and that gain is counted. One that runs out of steps may have up to 50 meV left. The size correction (after Kumagai and Oba) uses a static permittivity of 10.0. Of three sites it is on the one that is lowest at a charge of +1, by 0.03 and 0.48 eV in PBEsol. Its other charges were started only there, and on another site its levels may differ.", "Aligned by the mean electrostatic potential, HSE06's valence-band top lies 1.09 eV below r²SCAN's, and its conduction-band bottom 0.48 eV above r²SCAN's, whose gap is 6.49 eV with the supercell's settings. These values leave out spin–orbit coupling, which narrows the ground state's gap by 0.06 eV. Unless it is said below, a deep level stays put while those edges move, so its depth changes by that edge's shift.", "At a charge of +1, one F atom nearby moves 1.9 Å, into the empty site (so that the vacancy is then on that atom's site), and then has 1 Ta at 1.88 Å. At a charge of 0, with one unpaired electron and 88% of the atoms' spin on one Ta, its nearest Ta (at first 1.93 Å away) moves about 0.2 Å outwards. At a charge of −1, its nearest Ta (at first 1.93 Å away) moves about 0.1 Å outwards.", "Where a closed shell's last filled and first empty orbitals lay close in energy and were at least partly localised, our DFT code relaxed it in r²SCAN both without spin and as a triplet. For the charge of −1, where they lay 0.10 eV apart, the triplet lies 0.09 eV higher than the closed shell once the spread carriers have moved with the band edges (0.40 eV lower before). So the spin at −1 is unsure in r²SCAN. No state with opposed spins and no net moment was sought.", "For the charge of −1 the higher spin is passed over only for how its spread carriers are counted. With the true, wider gap the defect might hold them otherwise than in r²SCAN, and that spin might then be the lower. So the energy at a charge of −1 turns on that, and isn't settled. That leaves the list of stable charges and the level (0/−1) unsettled.", "At a charge of 0 the defect can capture a hole from the valence-band top, which frees 6.63 eV. The atoms then rearrange, by 10.1 amu^½ Å in mass-weighted distance, and give 1.96 eV to phonons, so the emission peaks at 4.67 eV. Of that relaxation, 0.58 eV is the correction for the cell's size, mostly for the ions' polarisation beyond it. The motion and its forces are only those within the cell. An atom moves by 1.5 Å or more, so that distance is too long if a like site lies nearer. By the forces that set off that motion, the phonons' mean energy is 44 meV, and so the Huang–Rhys factor is 45. That makes the band 0.69 eV wide at half its height in the cold, and 0.83 eV at 300 K. The two states' parabolas cross 2.8 eV up, which is the classical barrier to capture without light. Any error in HSE06's gap passes into these energies. One pair of parabolas doesn't describe so long a move, so the phonons' energy, the Huang–Rhys factor and the barrier can't be trusted. The hole is taken from its band's edge, though by this method it first traps itself in this crystal, by 1.89 eV, which would lower the zero-phonon line by as much. In our tests in GaN, this method's emission peaks were 0.15 to 0.9 eV too low.", "These numbers aren't settled, and are only for information. The charges that came out stable are +1, 0 and −1. With the Fermi level at the valence-band top, the formation energy came out at 9.06 eV at a charge of −1. Counted from the valence-band top, the runs put the level (0/−1) at 8.02 eV.", "F₂ is taken as no richer than at 1000 K and 1 bar, and all else is at 0 K. With the Fermi level less than 5.60 eV above the valence-band top its energy is below zero, so it would form until it had pushed the Fermi level back.", "By this method, the last electron at a charge of −1 is bound hardly more deeply, if at all, than one that traps itself in the perfect crystal, which gains 1.36 eV with its self-interaction avoided. So it may belong or pass to the host, and that charge may not be stable. At a charge of +1 the vacancy has moved from the site that is named to a neighbouring one, which may be of another kind. Only the nearest neighbours are listed, so longer bonds may be left out. HSE06 often makes so wide a gap too narrow, by a few tenths of an eV or, in the widest, by over 2 eV, so levels may lie further from one edge or both than is given, and one just inside the true gap may be missed. The edges' error also passes into the formation energies of charged states, and of those with a shallow or localised carrier.", "The remaining notes are on the crystal's structure and ground state.", "Learned potentials relaxed some other structures of this formula and put them higher, and DFT didn't calculate them, so one may still be lower."]}, "run_times": {"this_property": ["Our DFT code, r²SCAN single point (72 atoms, 3×3×3 k-mesh): 11 s on 16 vCPUs (AMD EPYC).", "Our DFT code, HSE06 single point with band energies (72 atoms, 2×2×2 k-mesh, bands at 2 k-points): 5.7 min on 32 vCPUs (AMD EPYC).", "Our DFT code, r²SCAN single point with band energies (72 atoms, 3×3×3 k-mesh, bands at 4 k-points): 15 s on 16 vCPUs (AMD EPYC).", "Our DFT code, r²SCAN DFPT Γ-point phonons, permittivity and Born charges with their ground state (72 atoms, 3×3×3 k-mesh, further k-points of its own for the field's response): 5.8 min on 16 vCPUs (AMD EPYC).", "pydefect, finite-size charge corrections, 10 runs: 2 to 5 s each on 4 vCPUs, summing to 25 s.", "Our DFT code, r²SCAN relaxation of a supercell's atoms, to compare its spins, 2 runs (71 atoms, 1 k-point): 2.6 min (4 steps) and 14 min (spin-polarised, 6 steps) on 4 vCPUs (Intel Xeon).", "Its runs, timed or not, include those on the perfect crystal, and any on an element, but not those behind its hull of competing phases."]}}